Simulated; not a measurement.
{"title": "The resistivity that dilute W adds to ZrSi2", "method": "Plane-wave PAW DFT in our DFT code, at 570 eV with a Fermi–Dirac smearing of 0.1 eV. In a small cell of 72 sites, r²SCAN relaxed each defect from one or more shaken starts with no symmetry, and the lowest end was searched for lower electronic and magnetic states in each functional but LAK, which is run without spin, and only where r²SCAN finds no moment. A moment that gains under 0.01 eV is dropped. That form, and up to two within 0.2 eV of it, were then relaxed with their symmetry held in a large cell of 216 sites at the crystal's own lattice, which chose between them. The resistivity is that of a lone defect in the infinite metal, to all orders in the large cell's self-consistent potential (on 3×3×3 k-points), and is averaged over its equivalent sites and orientations. One at.% is one defect for each 100 of the crystal's atoms. PBEsol, RPBE and LAK take the same structure, scaled to their own volume of the crystal. It's the cold, dilute limit, with no phonons, clusters or Kondo effect, and with no spin–orbit coupling unless that is named.", "our tests": "In our r²SCAN tests on about ten symmetric defects in six good metals, a denser mesh or a smearing of 0.04 eV changed the resistivity by at most 2%, and a cell of half the size by at most 4% (or 5% for one very weak scatterer). On 28 impurities' places, about twice as many fresh starts of the same kinds found nothing lower by more than about 0.01 eV, but other kinds of start often did. The functionals' spread is no bound on the error. Where H, B, C, N, O, F, P, S, Cl or Ar stands for a host atom, it was also searched from farther off that site. That found a lower form or pair at about one site in five, as their records say. Other guests had that search only in a few roomy hosts. About 600 of the searched sites also had a wider search in VASP, which led to a still lower form or pair at about 4% of them, so some of the rest probably have one too.", "lab check": "This method passed its lab check on elemental metals. The main method differed from the measured residual resistivities of 67 solutes and vacancies, in 12 elemental metals, by 30% on average, where our limit for passing is 35%. The 6 vacancies were off by a factor of 1.6 on average (5 too high), and the 12 solutes in cobalt by a factor of 1.6 on average (11 too low). The worst was a magnetic solute, too low by a factor of 4.9 in r²SCAN, but within a quarter in three other functionals. The main method differed from 6 less certain values, among them Ru's only two, by a factor of 2.3 on average. We found no measurement for Rh, Ir or a compound.", "host": {"formula": "ZrSi2", "structure": "C49", "space group": "Cmcm (63)", "a, b and c in r²SCAN, Å": [3.689, 14.871, 3.665]}, "defects": [{"defect": "W on the Zr site", "the added resistivity in the dilute limit, in µΩ·cm per at.%, as a mean over directions": {"r²SCAN": 51.4, "PBEsol": 44.0, "RPBE": 39.7, "LAK": 55.0}, "the methods' range, as % of their mean": 32, "that resistivity along each axis, in r²SCAN": {"a": 34.4, "b": 94.0, "c": 25.9}, "that resistivity from the small cell, in r²SCAN": {"relaxed": 51.0, "with the host's atoms left on their sites": 45.6, "relaxed, with spin–orbit coupling": 52.8}, "the relaxed defect, in r²SCAN": {"nearest atoms' distances from it, Å (and those of their sites in the perfect crystal)": ["2 Si at 2.67 (2.71)", "4 Si at 2.67 (2.77)", "2 Si at 2.68 (2.71)", "2 Si at 3.08 (3.10)"], "largest move of a host atom, Å": 0.1, "distance from the site's middle, Å": 0.15, "swelling of the crystal at a fixed number of sites, Å³, from the stress": -9.0, "Bader charge, e": 0.39, "host atoms' median Bader charges, e": {"Zr": 1.44}}, "search": {"starts": 1}}, {"defect": "W bound to a vacancy on the Si site 4c (number 1)", "the added resistivity in the dilute limit, in µΩ·cm per at.%, as a mean over directions": {"r²SCAN": 36.8, "PBEsol": 37.0, "RPBE": 36.8, "LAK": 36.0}, "the methods' range, as % of their mean": 3, "that resistivity along each axis, in r²SCAN": {"a": 25.9, "b": 61.5, "c": 22.9}, "that resistivity from the small cell, in r²SCAN": {"relaxed": 35.5, "with the host's atoms left on their sites": 37.8, "relaxed, with spin–orbit coupling": 36.9}, "the relaxed defect, in r²SCAN": {"nearest atoms' distances from it, Å (and those of their sites in the perfect crystal)": ["2 Si at 2.63 (2.96)", "4 Zr at 2.75 (2.60)", "2 Si at 2.78 (2.84)", "2 Si at 2.79 (2.83)"], "largest move of a host atom, Å": 0.34, "distance from the site's middle, Å": 0.79, "swelling of the crystal at a fixed number of sites, Å³, from the stress": 6.3, "Bader charge, e": -0.23, "host atoms' median Bader charges, e": {"Zr": 1.44}}, "search": {"starts": 1}}, {"defect": "W on the Si site 4c (number 2)", "the added resistivity in the dilute limit, in µΩ·cm per at.%, as a mean over directions": {"r²SCAN": 125.0, "PBEsol": 123.0, "RPBE": 123.0, "LAK": 126.0}, "the methods' range, as % of their mean": 2, "that resistivity along each axis, in r²SCAN": {"a": 78.8, "b": 232.0, "c": 65.3}, "that resistivity from the small cell, in r²SCAN": {"relaxed": 130.0, "with the host's atoms left on their sites": 139.0, "relaxed, with spin–orbit coupling": 125.0}, "the relaxed defect, in r²SCAN": {"nearest atoms' distances from it, Å (and those of their sites in the perfect crystal)": ["4 Si at 2.59 (2.61)", "2 Zr at 2.74 (2.61)", "2 Zr at 3.02 (3.05)", "2 Si at 3.04 (3.24)"], "largest move of a host atom, Å": 0.21, "distance from the site's middle, Å": 0.29, "swelling of the crystal at a fixed number of sites, Å³, from the stress": 5.8, "Bader charge, e": -0.13, "host atoms' median Bader charges, e": {"Zr": 1.44}}, "search": {"starts": 1}}], "where it sits": {"about": "Each place's energy over the lowest one's, in eV, with any host atom that it replaces returned to the crystal. Vibrations are left out, and this doesn't say how much dissolves. The energies depend on the host's chemical potentials, and are given at the two outer bounds, where one of its own point defects costs nothing. A compound that forms a second phase first can stop an eV or more short of either. A functional is left out if those defects lack it, or if in it they would form by themselves. A place that is lowest at both bounds is lowest at any composition, and otherwise these don't settle it.", "at the bound that is rich in Zr": {"on the Zr site": {"r²SCAN": 0.89, "PBEsol": 1.34, "RPBE": 0.88}, "bound to a vacancy on the Si site 4c (number 1)": {"r²SCAN": 0.0, "PBEsol": 0.0, "RPBE": 0.0}, "on the Si site 4c (number 2)": {"r²SCAN": 0.72, "PBEsol": 0.51, "RPBE": 0.54}}, "at the bound that is rich in Si": {"on the Zr site": {"r²SCAN": 0.0, "PBEsol": 0.0, "RPBE": 0.0}, "bound to a vacancy on the Si site 4c (number 1)": {"r²SCAN": 3.81, "PBEsol": 4.13, "RPBE": 3.55}, "on the Si site 4c (number 2)": {"r²SCAN": 4.53, "PBEsol": 4.64, "RPBE": 4.09}}, "halfway between those": {"on the Zr site": {"r²SCAN": 0.0, "PBEsol": 0.0, "RPBE": 0.0}, "bound to a vacancy on the Si site 4c (number 1)": {"r²SCAN": 1.46, "PBEsol": 1.4, "RPBE": 1.34}, "on the Si site 4c (number 2)": {"r²SCAN": 2.18, "PBEsol": 1.91, "RPBE": 1.87}}}, "series": ["The resistivity of W in place of an atom in conductors for wiring", "The resistivity of foreign atoms on the Zr site of ZrSi2", "The resistivity of foreign atoms on the Si site 4c (number 1) of ZrSi2", "The resistivity of foreign atoms on the Si site 4c (number 2) of ZrSi2"], "structures, in r²SCAN": {"crystal": {"primitive vectors, Å": [[0.0, 0.0, -3.6654], [-3.6887, 0.0, 0.0], [-1.8443, 7.4354, 0.0]], "atoms, Å": ["Zr -3.6887 1.575 -0.9164", "Zr -1.8443 5.8604 -2.7491", "Si -1.8443 0.7683 -2.7491", "Si -3.6887 6.6671 -0.9164", "Si -1.8443 3.7137 -0.9164", "Si -3.6887 3.7217 -2.7491"], "supercell, in primitive vectors": [[-3, 3, 0], [3, 3, 0], [-3, 1, -2]]}, "W on the Zr site": {"place in the crystal, Å": [-3.689, 1.575, -0.916], "nearest atoms, from there": ["W 0 0.153 0", "Si -1.774 -0.749 1.782", "Si 1.774 -0.749 -1.782", "Si -1.774 -0.749 -1.782", "Si 1.774 -0.749 1.782", "Si 0 2.12 -1.807", "Si 0 2.12 1.807", "Si 1.825 2.12 0", "Si -1.825 2.12 0", "Si 1.808 -2.335 0", "Si -1.808 -2.335 0", "Zr 0 -3.154 -1.834", "Zr 0 -3.154 1.834", "Zr 0 0.007 -3.66", "Zr 0 0.007 3.66", "Zr -3.673 -0.001 0", "Zr 3.673 -0.001 0", "Si 1.846 2.135 -3.661", "Si -1.846 2.135 3.661", "Si -1.846 2.135 -3.661", "Si 1.846 2.135 3.661", "Si -3.684 2.14 1.831", "Si -3.684 2.14 -1.831", "Si 3.684 2.14 -1.831", "Si 3.684 2.14 1.831"]}, "W bound to a vacancy on the Si site 4c (number 1)": {"place in the crystal, Å": [-1.844, 0.768, -2.749], "nearest atoms, from there": ["W 0 0.793 0", "Si 0 -1.238 1.673", "Si 0 -1.238 -1.673", "Zr 1.945 0.789 -1.941", "Zr -1.945 0.789 -1.941", "Zr -1.945 0.789 1.941", "Zr 1.945 0.789 1.941", "Zr 1.846 -2.309 0", "Zr -1.846 -2.309 0", "Si -1.818 2.902 0", "Si 1.818 2.902 0", "Si 0 2.901 -1.828", "Si 0 2.901 1.828", "Si -3.7 -0.031 0", "Si 3.7 -0.031 0", "Si 0 -0.028 -3.706", "Si 0 -0.028 3.706", "Si 3.698 -1.548 1.842", "Si -3.698 -1.548 1.842", "Si 3.698 -1.548 -1.842", "Si -3.698 -1.548 -1.842", "Si 0 -4.454 0", "Zr 1.831 -2.323 3.648", "Zr 1.831 -2.323 -3.648", "Zr -1.831 -2.323 -3.648", "Zr -1.831 -2.323 3.648"]}, "W on the Si site 4c (number 2)": {"place in the crystal, Å": [-1.844, 3.714, -0.916], "nearest atoms, from there": ["W 0 0.285 0", "Si -1.819 0.002 -1.828", "Si 1.819 0.002 -1.828", "Si 1.819 0.002 1.828", "Si -1.819 0.002 1.828", "Zr -1.851 -2.105 0", "Zr 1.851 -2.105 0", "Zr 0 2.18 -1.98", "Zr 0 2.18 1.98", "Si -1.774 2.759 0", "Si 1.774 2.759 0", "Si 0 -2.842 -1.829", "Si 0 -2.842 1.829", "Si 0 -0.015 -3.718", "Si 0 -0.015 3.718", "Si -3.726 0.007 0", "Si 3.726 0.007 0", "Si 0 -4.41 0", "Zr 1.853 -2.142 -3.693", "Zr -1.853 -2.142 -3.693", "Zr 1.853 -2.142 3.693", "Zr -1.853 -2.142 3.693", "Zr -3.709 2.148 1.845", "Zr -3.709 2.148 -1.845", "Zr 3.709 2.148 -1.845", "Zr 3.709 2.148 1.845"]}}, "run_times": ["r²SCAN relaxation of the perfect crystal in our DFT code (6 atoms): 23 s on 8 vCPUs (AMD EPYC).", "r²SCAN relaxations from several starts, without symmetry, in our DFT code, 3 runs (72 atoms): 632 to 810 s each on 16 vCPUs (AMD EPYC 9755, Intel Xeon 6975P-C).", "r²SCAN search for lower electronic states in our DFT code, 3 runs (72 atoms): 574 to 1,160 s each on 16 vCPUs (AMD EPYC 9755, Intel Xeon 6975P-C).", "PBEsol stresses of the perfect crystal, for its volume, in our DFT code (6 atoms): 41 s on 8 vCPUs (AMD EPYC).", "PBEsol search for lower electronic states in our DFT code, 3 runs (72 atoms): 350 to 427 s each on 16 vCPUs (AMD EPYC 9755, Intel Xeon).", "RPBE stresses of the perfect crystal, for its volume, in our DFT code (6 atoms): 40 s on 8 vCPUs (AMD EPYC).", "RPBE search for lower electronic states in our DFT code, 3 runs (72 atoms): 295 to 413 s each on 16 vCPUs (AMD EPYC 9755, Intel Xeon 6975P-C).", "r²SCAN relaxation in our DFT code, 3 runs (216 atoms): 484 to 1,241 s each on 16 vCPUs (Intel Xeon, Intel Xeon 6975P-C).", "r²SCAN residual resistivity in our DFT code, 9 runs (72 to 216 atoms): 92 to 1,285 s each on 16 vCPUs (AMD EPYC, AMD EPYC 9755, Intel Xeon 6975P-C).", "PBEsol residual resistivity in our DFT code, 3 runs (216 atoms): 528 to 912 s each on 16 vCPUs (AMD EPYC 9755, Intel Xeon, Intel Xeon 6975P-C).", "RPBE residual resistivity in our DFT code, 3 runs (216 atoms): 456 to 834 s each on 16 vCPUs (AMD EPYC, Intel Xeon 6975P-C, Intel Xeon Platinum 8375C).", "LAK stresses of the perfect crystal, for its volume, in our DFT code (6 atoms): 53 s on 8 vCPUs (AMD EPYC).", "LAK residual resistivity in our DFT code, 3 runs (216 atoms): 775 to 1,353 s each on 16 vCPUs (AMD EPYC 9755, Intel Xeon 6975P-C, Intel Xeon Platinum 8488C).", "r²SCAN+SOC residual resistivity in our DFT code, 3 runs (72 atoms): 1,245 to 2,066 s each on 16 vCPUs (AMD EPYC 9755, Intel Xeon).", "r²SCAN single point on the perfect supercell in our DFT code, 2 runs (72 to 216 atoms): 11 to 47 s each on 16 vCPUs (AMD EPYC).", "PBEsol single point on the perfect supercell in our DFT code (216 atoms): 28 s on 16 vCPUs (AMD EPYC).", "RPBE single point on the perfect supercell in our DFT code (216 atoms): 35 s on 16 vCPUs (AMD EPYC).", "r²SCAN stresses of the perfect crystal, for its volume, in our DFT code (6 atoms): 48 s on 8 vCPUs (AMD EPYC)."]}